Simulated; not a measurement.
{"formula": "ScPd2Pb", "space_group": "Fm-3m", "property": "surface energy and work function", "of": {"face": "(1 0 0)", "termination": "half a plane of Pd, with ScPb at 1.66 Å beneath it as cut"}, "method": {"name": "r²SCAN on a slab", "program": "dft", "known_error": "In our r²SCAN tests, work functions were 0.2 eV too low on average and up to 0.7 (37 faces of 16 crystals), and five elements' mean surface energies within 21% of measurement; compounds' are untested."}, "notes": ["The surface stress is rough: in our test on one face of a metal, it went from 0.8 to 1.9 N/m with the mesh and the thickness.", "The cut leaves half of one plane on each side, and a face that ends in a whole plane can have very different values.", "The cut breaks 18.2 Pd–Pb (2.87 Å), 18.2 Pd–Pd (3.32 Å), 18.2 Sc–Pd (2.87 Å) and 9.1 Sc–Pb (3.32 Å) bonds per nm², for the two new faces together.", "The slab is bare and stoichiometric. A learned potential (PET-OMat) chose its cut and starting positions, from which r²SCAN relaxed it. A reconstruction may have been missed, and no other thickness was tried.", "The values leave out spin–orbit coupling."], "structure": {"cell": {"a": 6.638}, "sites": [["Sc", "4a", 0, 0, 0], ["Pd", "8c", 0.25, 0.25, 0.25], ["Pb", "4b", 0.5, 0.5, 0.5]], "relaxed_in": "r²SCAN", "starting_structure": "a calculated one from the Materials Cloud three-dimensional crystals database, as copied in the data set Massive Atomic Diversity", "slab": {"atoms": 40, "thickness_A": 16.6, "surface_cell": {"a": 6.64, "b": 6.64, "gamma": 90.0}}}, "values": {"surface_energy_J_per_m2": 1.27, "work_function_eV": 4.22, "tensile_surface_stress_averaged_over_directions_N_per_m": 1.2, "outer_atoms_move_out_from_slab_middle_A": {"Pd": -0.38}}, "ground_state": {"method": "r²SCAN", "program": "dft", "energy_above_hull_meV_per_atom": 9, "magnetic_order": "none"}, "notes_on_the_results": {"notes": ["Another cut of this face gives 1.26 J/m², as the mean of its two sides."]}, "run_times": {"this_property": ["The learned potential PET-OMat, first guess at the structure, which DFT may not use (4 atoms): 8 s on 4 vCPUs (AMD EPYC).", "The learned potential PET-OMat, screening and relaxations of candidate slabs, 3 runs (at most 112 atoms): from 27 s (1 face) to 1.8 min (8 faces) on 16 vCPUs (AMD EPYC), summing to 2.7 min.", "r²SCAN relaxation in a fixed cell, 5 runs (cell with vacuum): from 12 s (16 atoms, 64 k-points, 5 steps) to 64 s (40 atoms, 36 k-points, 5 steps) on 16 vCPUs (AMD EPYC), summing to 3.0 min.", "r²SCAN single point, 6 runs: from 18 s (16 atoms, 144 k-points, cell with vacuum) to 58 s (40 atoms, 81 k-points, cell with vacuum) on 16 vCPUs (AMD EPYC), summing to 3.6 min.", "r²SCAN single point, 4 runs: from 25 s (4 atoms, 2,448 k-points) to 55 s (8 atoms, 1,620 k-points) on 4 vCPUs (AMD EPYC), summing to 2.7 min.", "Together these used 2.7 vCPU-hours.", "These runs were for 5 cuts of its faces together."]}}